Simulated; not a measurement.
{"formula": "NiRh4CuGa2", "space_group": "P4/mmm", "property": "optical response and colour of a metal", "method": {"name": "r²SCAN", "program": "dft", "known_error": "In our tests on 21 metals, its reflectance near 633 nm missed the measured one by 4 percentage points in the median, but by 19 to 28 in copper, TiN and AuAl₂, and in an earlier test by 38 in VN."}, "notes": ["The spectrum is that of independent particles, without local fields or spin–orbit coupling. The free electrons' damping isn't calculated, but taken as 0.1 eV. The transitions between bands are smeared by 0.1 eV, and their lifetimes, which would smooth peaks and dips, are left out.", "A reflectance is a flat surface's at normal incidence, and the colour is that of its mirror reflection in daylight. They and ε are means over polarisations. The film is free-standing and has that mean ε, and the sunlight is AM1.5G. The sphere is far smaller than the wavelength, and a value for a range is a mean over photon energy.", "These are the figures of the magnetic order that is given, and can change much with that order. The plasma energy and colour can be far off if the moments are false.", "The lowest plasmon is taken as the first energy at which ε₁ rises through zero with an ε₂ under 2, or under 5 if that zero is sharp. The strongest peak of energy loss can lie far higher. Over 8 eV ε₁ often grazes zero, so the plasmon can be many eV wide, and another zero could have counted. Its energy hasn't been tested against measurement.", "The remaining notes are on the crystal's structure and ground state.", "r²SCAN can give a metal moments that are too large, or that the real one lacks, and can choose the wrong order."], "values": {"unscreened_plasma_energy_of_free_electrons_eV": 4.82, "least_unscreened_plasma_energy_over_polarisations_eV": 4.73, "polarisation_of_plasmon_and_onset": "none, as they are those of the mean ε", "lowest_plasmon_eV": 17.12, "interband_onset_eV": null, "reflectance_percent": {"450 nm": 56, "550 nm": 58, "633 nm": 61, "650 nm": 61}, "permittivity_at_633_nm": {"ε1": -4.5, "ε2": 25}, "interband_ε2": {"0.5 eV": 36, "0.75 eV": 42, "1 eV": 36, "1.25 eV": 31, "1.5 eV": 30, "2 eV": 24, "3 eV": 14, "5 eV": 6.1}, "plasmonic_quality_−ε1/ε2_at_633_nm": 0.18, "colour_CIELAB": {"L*": 81, "a*": 1, "b*": 3, "C*": 3}, "sunlight_absorbed_by_an_opaque_piece_percent": 39, "daylight_through_a_10_nm_film_percent": 21, "width_of_hyperbolic_range_eV": 0.0, "absorption_of_a_small_sphere_in_water_um2_per_um3": {"400 to 700 nm": 15, "700 to 1350 nm": 4.5}, "mean_interband_ε2_from_800_to_2500_nm": 36}, "structure": {"cell": {"a": 4.189, "c": 5.939}, "sites": [["Ni", "1a", 0, 0, 0], ["Rh", "4i", 0, 0.5, 0.2474], ["Cu", "1d", 0.5, 0.5, 0.5], ["Ga", "1b", 0, 0, 0.5], ["Ga", "1c", 0.5, 0.5, 0]], "relaxed_in": "r²SCAN", "starting_structure": "a calculated one from the Open Quantum Materials Database"}, "ground_state": {"method": "r²SCAN", "program": "dft", "energy_above_hull_meV_per_atom": 9, "magnetic_order": "ferromagnetic"}, "notes_on_the_results": {"notes": ["The free electrons' plasma energy is 4.82 eV (4.9 across c and 4.7 along c). The mean ε₁ first rises through zero at 1.20 eV, but with an ε₂ of 32 that is too damped to count as a plasmon. The lowest zero that is sharp, or has little loss, is the plasmon at 17.12 eV.", "Up to 8 eV, the mean ε₂ of the transitions between bands has local peaks of 45 at 0.7 eV and 6.6 at 6.1 eV. It is already over 1 at 0.3 eV, the lowest energy that is looked at, so no onset is given. A clear window, in which it stays under 1 just above the plasmon, is looked for only where the plasmon lies under 5 eV.", "The absorption of a small sphere of it in water has no strong, clear peak between 0.5 and 5 eV, but rises to 75 μm² per μm³ by 5 eV. The sphere's plasmon needs ε₁ near −3.5 and a small ε₂.", "From 1.17 eV to 1.37 eV, ε₁ is negative for one polarisation and positive for another. But to count as hyperbolic it has to be larger in size than ε₂ in both, and no such range is 0.05 eV wide. Within that stretch it comes nearest at 1.22 eV, where ε is 1.9 + 32i across c and −1.9 + 32i along c."]}, "run_times": {"this_property": ["r²SCAN single point with independent-particle optics (8 atoms, 1,152 k-points, 288-point k-mesh for the optics, 127 bands, k·p interpolation between the k-points, spin-polarised): 2.6 min on 4 vCPUs (AMD EPYC)."]}}